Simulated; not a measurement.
{"material": "amorphous Ta₄₆Ti₃₈Ge₁₆ oxide", "nominal_atomic_percent": {"Ge": 4.95, "O": 69.04, "Ta": 14.24, "Ti": 11.76}, "how_its_cells_were_made": "The learned potential PET-MAD-S 1.6 cooled 6 melts of about 99 atoms (starting temperature 3800 to 4500 K) at 84 to 98 K/ps, with its pressure corrected to DFT's, to 45% of their starting temperature, and then to 300 K in a few ps. VASP, in r²SCAN+rVV10 without spin, then relaxed each glass's atoms and volume at 0 K. Springs kept the hot anions from pairing. So fast a quench leaves more disorder than a real glass has, and the composition may really crystallise or unmix.", "cell": "Number 2 of 6. One cell's values scatter about the glass's.", "atoms_in_the_cell": {"Ge": 5, "O": 69, "Ta": 14, "Ti": 12}, "structure": {"method": "A learned potential's quench, last relaxed in r²SCAN+rVV10 by our DFT code.", "cubic_cell_side_angstrom": 10.885, "positions_angstrom": {"Ge": [[7.76, 3.27, 9.66], [9.88, 10.85, 6.51], [3.6, 10.51, 8.85], [6.67, 6.14, 9.71], [5.66, 8.26, 7.59]], "O": [[5.44, 0.89, 1.28], [0.76, 3.9, 9.05], [5.58, 10.39, 3.78], [4.42, 7.6, 3.69], [6.17, 9.07, 1.21], [2.91, 9.98, 5.65], [3.47, 1.35, 4.54], [2.33, 9.38, 8.47], [0.75, 10.73, 6.43], [9.98, 7.24, 4.53], [4.15, 7.59, 8.2], [2.72, 5.12, 10.82], [8.13, 0.09, 10.25], [9.1, 2.96, 10.74], [4.17, 5.15, 5.14], [1.79, 0.79, 2.24], [0.38, 4.96, 6.05], [2.1, 6.07, 2.42], [5.6, 4.11, 3.43], [0.16, 1.55, 10.28], [0.21, 9.66, 3.52], [6.9, 6.69, 2.86], [4.37, 3.31, 1.17], [1.46, 7.06, 9.65], [0.99, 2.45, 7.03], [7.89, 2.21, 4.38], [7.0, 5.74, 0.62], [6.52, 3.92, 7.11], [5.03, 5.58, 9.86], [9.08, 9.86, 5.3], [2.67, 3.47, 3.32], [9.41, 7.51, 1.36], [9.87, 8.02, 9.68], [3.52, 0.31, 10.44], [6.33, 3.22, 10.68], [4.54, 5.77, 2.01], [7.32, 7.71, 10.24], [7.32, 9.02, 7.87], [8.11, 0.9, 1.93], [1.35, 8.15, 1.25], [3.28, 0.86, 7.65], [10.63, 10.19, 0.9], [7.95, 2.1, 8.37], [9.16, 6.64, 7.17], [10.74, 8.48, 7.12], [10.31, 3.44, 3.79], [3.46, 2.85, 9.46], [1.7, 7.42, 5.95], [5.26, 9.87, 8.5], [0.9, 1.82, 4.73], [3.74, 7.68, 0.2], [10.62, 5.36, 0.19], [5.77, 1.2, 9.3], [2.85, 5.21, 8.04], [8.83, 3.95, 6.26], [5.66, 2.36, 5.41], [7.89, 4.94, 9.07], [6.86, 6.03, 5.37], [6.52, 6.66, 7.9], [2.96, 9.28, 2.81], [9.46, 1.62, 6.24], [8.07, 9.19, 2.73], [5.3, 8.61, 5.9], [7.01, 0.56, 6.75], [7.65, 3.75, 2.07], [1.32, 3.44, 1.21], [9.25, 10.37, 8.06], [10.28, 1.86, 1.94], [3.16, 3.05, 6.33]], "Ta": [[7.14, 0.05, 8.56], [3.31, 6.45, 9.47], [6.55, 10.61, 2.18], [10.6, 3.24, 5.74], [7.54, 7.61, 1.33], [5.5, 5.97, 4.05], [2.34, 1.15, 6.02], [4.64, 1.93, 10.63], [1.08, 2.38, 2.85], [4.19, 3.24, 4.7], [7.38, 2.39, 6.27], [3.24, 7.49, 1.97], [0.08, 7.15, 0.08], [9.67, 0.77, 0.35]], "Ti": [[1.68, 9.01, 6.82], [7.58, 5.37, 6.9], [4.31, 9.32, 4.54], [2.37, 3.52, 8.13], [2.9, 4.58, 1.58], [8.68, 2.56, 2.86], [6.02, 4.36, 1.46], [10.83, 6.78, 6.04], [0.1, 3.51, 10.59], [9.15, 8.3, 8.1], [9.49, 8.87, 3.87], [1.24, 9.89, 2.11]]}}, "density": {"method": "The volume that VASP's r²SCAN+rVV10 gave after the learned potential's quench.", "known_error": "It was 4% from the measured density (root mean square) in 45 oxide glasses and dense films.", "g_per_cm3": 5.89}, "thermal_conductivity": {"method": "Calculated by the harmonic theory of Allen and Feldman, in r²SCAN+rVV10 without spin, by our plane-wave PAW DFT code. That relaxed the cell's atoms again at its volume, to 0.003 eV/Å, and found its force constants by perturbation theory, at 500 eV and Γ. They were interpolated to 4×4×4 wavevectors, with the long-ranged forces of the Born charges. A mode's diffusivity sums its couplings to the others by the heat flux, and we gave that sum's delta function a Gaussian's standard deviation of 1.2 meV, which is four spacings of the lower half of the modes. The modes have Bose–Einstein statistics, and the structure is frozen at every temperature. Anharmonicity, the long free paths of sound waves, any electrons' heat and a film's interfaces are left out.", "known_error": "It usually reads low, and it failed its check on films. For about 55 bulk oxide glasses at room temperature, it gave a median 0.8 of the measured value, and 0.65 to 1.1 for eight in ten. About a quarter of those were measured as diffusivities, which we multiplied by our own heat capacities. For 19 oxide and nitride films the median was 0.8 too, but that range was 0.5 to 1.6, and it predicted the changes between one laboratory's films no better than assuming none. In–Zn and In–Ga–Zn oxides read 0.45 to 0.75, and no oxide of Hf or Zr could be checked. Other temperatures are nearly unchecked, and the cold values can be much lower still, as Si₃N₄'s was at 100 K.", "at_300_k_w_per_m_k": 0.768, "along_x_y_and_z_at_300_k_w_per_m_k": [0.786, 0.791, 0.726], "by_temperature_w_per_m_k": {"100 K": 0.369, "150 K": 0.515, "200 K": 0.624, "250 K": 0.706, "300 K": 0.768, "400 K": 0.849, "500 K": 0.898, "600 K": 0.928}}, "dielectric_response": {"method": "Perturbation theory in r²SCAN+rVV10 by our DFT code, on a shifted 2×2×2 mesh, with the ions' part from the harmonic modes at Γ. One soft mode can dominate that part in a cell.", "known_error": "These weren't themselves checked against measurements. In 356 oxide cells both constants were a median 2% above those of a method in VASP, whose static constant erred by about 25% against measured oxides. That one was 1.6 to 1.8 times too high for five of nine films with much La or Zr, and only 0.4 to 0.6 of the four highest measured constants, those of Nb₂O₅, SrTa₂O₆, LaLuO₃ and a bismuth borate.", "electronic_dielectric_constant": 4.46, "static_dielectric_constant": 16.3, "mean_born_charges_e": {"Ge": 4.06, "O": -2.42, "Ta": 6.21, "Ti": 5.0}}, "run_times": ["r²SCAN+rVV10 relaxation, perturbation theory with a field and Allen–Feldman sums in our DFT code (100 atoms): 578 s on 16 vCPUs (AMD EPYC)."]}